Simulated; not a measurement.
{"formula": "Li4FeN2", "space_group": "P-1", "property": "relaxed structure and formation energy", "method": {"name": "r²SCAN", "program": "dft", "known_error": "On compounds other than oxides and halides in our tests, it missed measured formation enthalpies by 0.06 eV per atom and volumes by 1.6% on average. Its competing phases and elements may have used any of our builds. Put on one zero, their energies agreed within 0.13 meV per atom in nine of ten, but about one magnetic run in fifty ended in another state."}, "notes": ["DFT took every step of the relaxation. No distortion of lower symmetry was looked for, except any that an order of spins or orbitals brings, so the crystal may be unstable against one.", "The hull is built from a list of measured and predicted phases of these elements, in the same method. Most of those were relaxed by a learned potential and then loosely by DFT, which in a few left the potential's cell as it was.", "In our tests the cohesive energies of 22 transition metals missed by 0.4 eV per atom on average, and a compound carries its elements' errors in proportion.", "A label such as Li1 counts that element's sites, in the structure's order.", "The formation energy is relative to bcc Li, ferromagnetic bcc Fe and N₂ molecules.", "Its gap is called direct or indirect in the zone of the magnetic cell, which is twice as large as the crystal's primitive cell and folds its bands.", "r²SCAN can choose the wrong magnetic order, or give one to a crystal that really has none.", "r²SCAN puts the magnetic metals Cr, Fe and Co too low in energy beside many of their compounds, so this crystal's energy above the hull may be too high."], "caution": "Some of these results are doubtful; see the notes after them.", "structure": {"cell": {"a": 5.173, "b": 5.768, "c": 6.706, "alpha": 89.96, "beta": 69.53, "gamma": 65.23}, "sites": [["Li", "2i", 0.0342, 0.3664, 0.3607], ["Li", "2i", 0.0845, 0.3395, 0.8597], ["Li", "2i", 0.1728, 0.9319, 0.0874], ["Li", "2i", 0.2212, 0.8885, 0.5591], ["Fe", "2i", 0.4843, 0.5044, 0.1783], ["N", "2i", 0.0961, 0.725, 0.3462], ["N", "2i", 0.14, 0.7069, 0.8381]], "relaxed_in": "r²SCAN", "before_relaxation": {"source": "a calculated one from the Materials Project", "space_group": "Immm", "cell": {"a": 3.607, "b": 6.325, "c": 8.148}, "sites": [["Li", "8l", 0, 0.3342, 0.2517], ["Fe", "2a", 0, 0, 0], ["N", "4i", 0, 0, 0.2232]]}}, "values": {"formation_energy_eV_per_atom": -0.388, "energy_above_hull_meV_per_atom": 103, "cohesive_energy_eV_per_atom": 3.32, "band_gap_eV": 0.74, "gap_is_direct": false, "least_direct_gap_eV": 0.86, "density_g_per_cm3": 2.21, "volume_Å3_per_atom": 11.98, "magnetic_order": "antiferromagnetic", "kind_of_order_is_decided_in_this_method": true, "net_moment_μB_per_formula_unit": 0.0, "dimensions_of_bonding": 3, "is_polar": false, "nearest_neighbours_Å": {"Fe–N": 1.77, "Li–N": 1.95}, "neighbours": {"Li1": "3 N (1 at 1.98, 1 at 1.99 and 1 at 2.22 Å) [LiN₃, with angles of 116 and 117°]", "Li2, Li3 and Li4": "3 N at 1.95 to 2.25 Å [LiN₃, with angles of 101 to 116°]", "Fe": "2 N at 1.77 and 1.79 Å (148° apart) and 1 Fe at 2.34 Å", "N1 and N2": "1 Fe at 1.77 to 1.79 Å and 6 Li at 1.95 to 2.25 Å"}, "shortest_distances_of_other_pairs_Å": {"Li–Li": 2.25, "Li–Fe": 2.53}, "lowest_mixture_of_other_formulas": [{"formula": "Li3FeN2", "space_group": "Ibam", "share_of_atoms": 0.571, "formation_energy_eV_per_atom": -0.563, "structure_is_from": "the Materials Project"}, {"formula": "Li3N", "space_group": "P6/mmm", "share_of_atoms": 0.381, "formation_energy_eV_per_atom": -0.446, "structure_is_from": "the Materials Project"}, {"formula": "Fe", "share_of_atoms": 0.048}], "energy_above_that_mixture_meV_per_atom": 103}, "notes_on_the_results": {"notes": ["The crystal's relaxation began in space group Immm with 7 atoms in the primitive cell, and didn't keep that symmetry.", "Through its 3 N, each Li shares edges with 3 Li, and corners with 9 Li (Li–N–Li 88 to 166°). That count leaves out Fe.", "Started from a learned potential's guess instead, DFT ends with 28 of the 28 atoms over 0.15 Å from the places that are given, by up to 1.27 Å for Li, in a cell that is strained by up to 19%, and with other spins. That is 302 meV higher for all 28 atoms together, or 11 meV per atom.", "Another structure of this formula, one from the Materials Project in space group Immm, lies 28 meV per atom above the crystal.", "Against the structure on which the magnetic orders were first compared, the lowest one's relaxation strains the crystal by up to 9.1% and shifts atoms by up to 0.77 Å.", "Without a U, the gap in r²SCAN of a compound with moments on an open d shell can be several times too narrow."]}, "run_times": {"relaxation_and_ground_state": ["r²SCAN single point, 27 runs (7 atoms): from 6 s (480 k-points, light settings) to 14 s (560 k-points, spin-polarised, light settings) on 4 vCPUs (AMD EPYC), summing to 4.6 min.", "r²SCAN single point, 46 runs (spin-polarised): from 5 s (14 atoms, 240 k-points, light settings) to 66 s (28 atoms, 192 k-points, light settings) on 16 vCPUs (AMD EPYC), summing to 10 min.", "r²SCAN relaxation, 27 runs: from 6 s (7 atoms, 480 k-points, 3 steps) to 63 s (28 atoms, 120 k-points, spin-polarised, 10 steps) on 16 vCPUs (AMD EPYC), summing to 8.3 min.", "r²SCAN relaxation, 2 runs (7 atoms): 11 s (160 k-points, spin-polarised, 5 steps) and 15 s (432 k-points, 8 steps) on 4 vCPUs (AMD EPYC).", "r²SCAN single point with band energies, 3 runs (28 atoms, 120 k-points, spin-polarised): from 21 s (bands at 30 k-points) to 39 s (bands at 216 k-points) on 16 vCPUs (AMD EPYC), summing to 89 s.", "Together these used 5.7 vCPU-hours."]}}